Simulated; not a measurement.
{"film": "Rh", "face": "Rh(111)", "precursor": "Rh(acac)(CO)2", "co_reactants": ["chd"], "abbreviations": {"Hacac": "acetylacetone (enol), C5H8O2", "acac": "acetylacetonate, C5H7O2", "chd": "1,3-cyclohexadiene, C6H8", "C6H6": "benzene, C6H6"}, "about": "A calculated cycle of thermal atomic layer deposition (ALD), in growth on one face of the film itself, so it says nothing of nucleation on another material. Its values are calculated, and use a measurement only where they say so. The precursor and the process may never have been tried, and volatility wasn't calculated. * marks an adsorbed species, (g) a gas and (s) a solid. Formulas show which atoms are joined, and no multiple bonds.", "caveat": "In rev-vdW-DF2's tests of this slab with Cl, CO and an adatom, a finer k-mesh than the energies' moved an energy of adsorption by up to 0.01 eV (0.6%), a wider cell (where the site was the same) by 0.04 eV (2.1%), and more held layers by 0.06 eV (3.0%), where the percentages are of those energies' mean size. The clean slab has no moment in rev-vdW-DF2, but r²SCAN+rVV10 has a magnetic state that is 3 meV an atom lower, which isn't used.", "series": ["Thermal ALD on Rh(111) with chd, in which the metal's precursor changes", "Thermal ALD on Rh(111) from Rh(acac)(CO)2, in which the co-reactant changes", "Thermal ALD from Rh(acac)(CO)2 and chd, in which the film or its face changes"], "conditions": "Rh(acac)(CO)2 at 10 Pa for 2 s, then chd at 100 Pa for 10 s, each followed by 5 s in vacuum.", "method": {"slab": "The slab was cut from the crystal at rev-vdW-DF2's lattice (a = 3.811 Å), and is 6.6 Å thick, with its lowest 50% of atoms held.", "dft": "Plane-wave PAW DFT in our DFT code. Each adsorbed fragment and each step was calculated alone on a slab about 11 to 14 Å wide. Learned potentials proposed poses and paths, and rev-vdW-DF2 gave the structures and the adsorbates' harmonic vibrations. r²SCAN+rVV10, optB88-vdW and RPBE are single points on those. optB88-vdW is close kin to rev-vdW-DF2, so their agreement shows little. RPBE has no dispersion, and can leave a molecule unbound on those structures, which acts as a false barrier to its landing, so its kinetics means little for bulky precursors.", "network": "The steps were listed by rule: the loss of each ligand, the scissions of small fragments, chosen transfers of H and of ligands, and the ways to volatile products. A step outside that list may be faster. A metal complex or silane that any of our cycles doses is taken only in the pose in which it lands, even where a step makes it on the face. Some have a form that is lower by 0.2 to about 2 eV, so such a step can be far too slow. A larger ligand breaks down only by the one or two routes that a rough search with the learned potential PET-MAD found easiest, and takes H in one order. That choice matters: for one Ru precursor, adding other cycles' carbon fragments cut the growth 7 to 600 times, and the precursor's own deposition thousands of times.", "rates": "Harmonic transition-state theory, on the adsorbates' own modes less a saddle's lowest, with those under 50 cm⁻¹ raised to that, and ideal gases with their full entropy. There's no tunnelling, and equivalent paths count once. Diffusion and a molecule's landing in its adsorbed state are assumed to have no barrier. An atom joins or leaves a solid, with no barrier, as a bare adatom. On a flat face a lone one usually lies well above the solid, so the last ligand may leave more easily at a real step or island. A metal atom can also do so with one of the face's O, as at a kink, and in a further run with one halogen. Either can give etching, which may or may not be real. Where DFT's layers of a compound film's own elements, or of Al or Zn, gather into islands, atoms also pass straight between those and the solids, which can speed etching as well as growth, though a step's values are a lone adatom's. Other atoms first have to leave theirs.", "simulation": "Our own mean-field rate equations, with 15 sites a nm² and nothing fitted to measurements, ran from the clean face for up to 100 cycles. Residues can go on building up for thousands, so even a growth that isn't marked as still changing may later fall, or stop. By-products never return, one with a metal, Si or B but no C or H leaves no faster than its vapour pressure in that functional allows (where it isn't also a reactant, and the calculated solids and 100 Pa of O2 can make it up; RPBE's is often many powers of ten above the others', and can give false etching), and the face keeps its structure. In a cycle, residues stay on top and block the face, and a solid that their chemical potentials favour is only noted. The precursor was also run by itself, on the steps that all its cycles on this face share, and once more with its metal's carbides, nitrides, oxides and phosphides free to grow and one atomic layer of the film within reach. Any carbon of its own can also become graphite, with no barrier, in a third such run, and in no other. In those three its own O, and its N except on a nitride, are crowded as its other fragments are. No other solid has a surface of its own, so the model can miss the growth of an oxide that ends a real window. The cycles ended sooner only where they repeated exactly, or were very slow to integrate. Any others are marked as still changing if their deposit varied by over 5% plus 0.005 atoms a nm² in the last 30, unless they swing. A swing's mean can depend on the time steps. Bare foreign adatoms that are under 1e-20 a site name no solid, unless the face also holds islands of them, or bare carbon chains.", "crowding": "A fragment's binding weakens as in DFT's layers of it, or of one with the same two or more atoms other than H, and steeply beyond the densest, which a small cell can make too sharp for a large ligand. Any other, and NH3, is raised by the layer's spreading pressure times its van der Waals footprint, and if it's volatile by at most its binding. Any attraction in DFT's layers is left out, unless single atoms gather into islands. A gas with a calculated vapour pressure counts as volatile above 1e-4 Pa, a sharp switch that can itself start or stop the growth. Only this cycle's own layers lend their curves, so another cycle on this face may crowd the same fragment differently. A molecule that may lie on top of the layer takes almost no room, so one that evaporates slowly can pile up past a layer. A metal complex's saddle is raised as its reactants are, and any other by the mean of its two sides. There are no hydrogen bonds between unlike species, so NH3 and H2O are hindered too much. In 5678 of our rev-vdW-DF2 calculations of a fragment or a saddle in a layer of another, made after this rule was chosen, the mean rise was 0.52 eV, and 0.80 eV by this rule, whose mean error was 0.50 eV (77% of the rises' mean size). 40% of those layers were of O, CO, Cl or F, and 75% on pure metals. A full layer can jam, since a step's products need their whole size in it, which can give a false lack of growth. Growth can be very sensitive to those sizes: making one residue 7% smaller cut one cycle's a hundredfold, and giving fragments that differ only in H their own sizes, in place of one, moved some onsets by over 200 K, in several functionals alike. The model also assumes that H crowds only H, that bare metal atoms crowd only each other, that a co-reactant's own O, N, halogen, Si, B, Al or Zn species crowd only each other (but for O beside a halide or oxide precursor), and that all the rest crowd each other. In DFT's layers those groups do crowd each other. The assumption stands in for a real layer's defects and for reactions on top of it, so the groups' amounts can add up to more than a real face holds. One further run has a single group. Where a layer was calculated in two cells, and its lone fragment binds more strongly in the wider one than in the narrower, that gain is left out, as is any smaller repulsion."}, "checks_against_measurements": ["This model missed our pass mark against published processes (70% of each outcome right, and temperatures within 50 K, better than guessing their median and 75% in order). So did an earlier version, whose cases guided its changes. It ran at its own doses, on flat faces, and is fitted to no case, but wasn't built blind to any. Growth counted, self-limited or not, at any temperature that the paper tried, unless one foreign solid stayed favoured. The figures are rev-vdW-DF2's. Its new cases are too few for a pass. Of 6 processes that grew the metal, it grew it in 3, but all of those are just old cases with one more dose. In 6 that grew an oxide or a nitride, it grew no metal, but nothing else either. For 7 precursors, its temperatures of decomposition were a mean 219 K from the published ones (42% of the absolute temperature; +162 K with its sign), or 120 K (23%; +40 K) if their carbon can become graphite, against 85 K for guessing their median. Many of the published ones are only upper bounds, and one is disputed. On the old cases, which are no test of the changes, it grew the metal in 19 of the 24 that did (RPBE in 4, and rev-vdW-DF2 in 2 if every adsorbate crowds every other), and wrongly in 3 of the 11 that didn't. It was off by 78 K (16%; +58 K) in 18 lowest reported temperatures of growth, against 47 K for guessing, and by 267 K (50%; +255 K) in 8 of decomposition, or 126 K (24%; +37 K) with graphite, against 86 K. Temperatures outside 50 to 650 °C count as those ends, and without graphite 9 of the 15 precursors didn't decompose below 650 °C. Most of the processes that grew the metal burn the ligands of Ru, Rh or Ir, and none confirms the model's growth from a chloride, or of a silicide or an aluminide.", "Against the tabulated enthalpies of 26 whole reactions of 12 precursors (halides, carbonyls and RuO₄), for each molecule of precursor, the mean absolute error was 1.57 eV (47% of the mean size) in rev-vdW-DF2, 1.59 (47%) in r²SCAN+rVV10, 1.94 (57%) in optB88-vdW and 1.76 (52%) in RPBE. Every one was too far uphill in every method, so the methods' spread doesn't show this error. VASP repeated three of them in all but RPBE, and was a further 0.05 to 0.36 eV uphill (2% to 13% of the error). In rev-vdW-DF2, 93 differences between them of over 0.3 eV (5.1 on average) were 15% off, and 95% had the right sign. So rev-vdW-DF2 missed our pass mark (0.5 eV and 15%). For 3 that burn two precursors' ligands, the mean absolute error was 5.53 eV (8.9% of the mean size) in rev-vdW-DF2, 4.46 (7.1%) in r²SCAN+rVV10, 5.67 (9.1%) in optB88-vdW and 4.88 (7.8%) in RPBE. So rev-vdW-DF2 missed our pass mark (the same).", "Against 15 barriers of small molecules on Ru, Rh, Ir and NiAl, derived from measurements (three are those of functionals that match molecular beams, one of them RPBE), the mean absolute error was 0.41 eV (46% of the mean size) in rev-vdW-DF2, 0.50 (55%) in r²SCAN+rVV10, 0.35 (39%) in optB88-vdW and 0.16 (18%) in RPBE. On average rev-vdW-DF2 put the 7 from the gas 0.56 eV (77%) too low, the 5 splittings on the surface 0.29 eV (31%) too low and the 3 recombinations 0.28 eV (22%) too high. In rev-vdW-DF2, 29 differences between them of over 0.2 eV (0.87 on average) were 58% off, and 86% had the right sign. So rev-vdW-DF2 missed our pass mark (0.2 eV and 25%, with differences under 50% off and 85% right in sign). RPBE met it. Trends between faces are barely tested. No measured case had a halogen, a precursor or a large ligand, or was on Mo or a silicide.", "Against 9 binding energies of H, O and small molecules on Ru, Rh and Ir, derived from measurements, the mean absolute error was 0.33 eV (29% of the mean size) in rev-vdW-DF2, 0.49 (43%) in r²SCAN+rVV10, 0.33 (29%) in optB88-vdW and 0.29 (25%) in RPBE. In rev-vdW-DF2, all of them were too strong. RPBE's error is mostly that of NH₃ and two alkanes, which it binds too weakly or not at all. In rev-vdW-DF2, 7 differences between them of over 0.2 eV (0.61 on average) were 25% off, and 100% had the right sign. So rev-vdW-DF2 missed our pass mark (0.2 eV and 25%, with differences under 50% off and 85% right in sign). Trends between faces are barely tested. No measured case had a halogen, a precursor or a large ligand, or was on Mo or a compound."], "this_network": {"fragments": 83, "steps": {"with a saddle": 111}, "layers": 11}, "how_steps_are_given": "Each functional's list is the reaction energy and the barrier (electronic, in eV), and log10 of the rate constant per second at 200, 300 and 400 °C. All are for the bare face, and count from reactants that lie apart, so crowding changes them. A rate is the constant times each reactant's coverage, and a landing's is for one site at its dose's pressure. The bonds and the prefactor are rev-vdW-DF2's, and the prefactor goes with the electronic barrier at 300 °C. The lists of fastest steps rank only scissions, chosen transfers and desorption, and not additions or most other reverse steps, which may be faster.", "cycle": {"simulation": "rev-vdW-DF2's at 150 °C", "outcome": "self-limited growth, with solid C favoured", "its last cycle's balance for each Rh atom, to two figures, without traces but with side reactions, which an endless supply of gas can make huge": "Rh(acac)(CO)2(g) + 4.1e+07 chd(g) → Rh(s) + 47 cyclo[CH2CH2CH2CH2CHCH](g) + 4.1e+07 C6H6(g) + 4 CO(g) + 4.1e+07 H2(g) + 2.3 CH4(g)", "route": "One closed route along that cycle's net flows, for one unit of Rh. Others run beside it, so its net reaction needn't be the balance.", "net": {"reaction": "Rh(acac)(CO)2(g) + 9/2 chd(g) → Rh(s) + 9/2 C6H6(g) + 4 CO(g) + 2 H2(g) + 3 CH4(g)", "electronic energy, and free energy at 200, 300 and 400 °C with each gas at 1 bar, in eV": {"rev-vdW-DF2": [0.43, -5.5, -6.55, -7.6], "r²SCAN+rVV10": [0.73, -5.2, -6.25, -7.3], "optB88-vdW": [0.16, -5.76, -6.81, -7.86], "RPBE": [-0.71, -6.63, -7.68, -8.74]}, "agreement": "The functionals agree on the sign at 300 °C, where they differ by up to 1.43 eV, or 21% of its mean size.", "by_other_methods": {"about": "Enthalpy at 298 K, partly from measurement. The gases and the solid's free atoms are in each method, in Gaussians, with rev-vdW-DF2's vibrations. The atoms condense by their elements' measured enthalpies of sublimation (CRC Handbook, 2000), and a compound forms from its elements in rev-vdW-DF2. It has no spin–orbit coupling, whose lowering of a heavy atom would put deposition further downhill. No rate or simulation uses it. Against the tabulated enthalpies of 12 reductions of gaseous halides and oxides by H₂, the mean absolute error was 0.46 eV (20% of the mean size) in ωB97M-V, 0.55 (23%) in ωB97M(2) and 0.35 (15%) in CCSD(T). So ωB97M-V missed our pass mark (0.5 eV and 15%). On the 26 reactions by which the slabs' methods were checked, the mean absolute error was 0.72 eV (21% of the mean size) in ωB97M-V, 0.85 (25%) in ωB97M(2) and 0.32 (9.4%) in CCSD(T). On the 3 that burn ligands, the mean absolute error was 1.68 eV (2.7% of the mean size) in ωB97M-V, 1.68 (2.7%) in ωB97M(2) and 0.32 (2.1%) in CCSD(T) (on the 1 that gave a value). No scored case had Rh or Ir.", "enthalpy_at_25_°C_eV": {"CCSD(T)": -1.34, "ωB97M-V": -1.69, "ωB97M(2)": -1.24}}}, "doses": [{"dose": "Rh(acac)(CO)2", "sum": "Rh(acac)(CO)2(g) → Rh(s) + 4 CO(g) + 2 H2(g) + 3 CH*", "steps": [{"step": "Rh(acac)(CO)2(g) → Rh(acac)(CO)2*", "rev-vdW-DF2": [-3.27, 0.0, 3.7, 3.7, 3.6], "r²SCAN+rVV10": [-3.95, 0.0, 3.7, 3.7, 3.6], "optB88-vdW": [-3.27, 0.0, 3.7, 3.7, 3.6], "RPBE": [-0.67, 0.0, 3.7, 3.1, 2.4]}, {"step": "Rh(acac)(CO)2* → Rh(CH3C(O)CHC(CH2)O)(CO)2* + H*", "rev-vdW-DF2": [-0.44, 0.35, 10.5, 10.9, 11.2], "r²SCAN+rVV10": [-0.55, 0.33, 10.7, 11.1, 11.4], "optB88-vdW": [-0.37, 0.43, 9.6, 10.2, 10.6], "RPBE": [-0.31, 0.42, 9.7, 10.3, 10.7], "bonds_at_the_saddle": "C–H 1.41 Å", "log10_prefactor": 14.0}, {"step": "Rh(CH3C(O)CHC(CH2)O)(CO)2* → Rh(CO)2* + CH3C(O)CHC(CH2)O*", "note": "Its top is the highest of several saddles.", "rev-vdW-DF2": [0.36, 1.0, 3.4, 5.2, 6.5], "r²SCAN+rVV10": [0.27, 1.09, 2.4, 4.4, 5.8], "optB88-vdW": [0.47, 1.01, 3.3, 5.2, 6.5], "RPBE": [0.46, 0.9, 4.5, 6.1, 7.3], "bonds_at_the_saddle": "Rh–O 2.11 Å", "log10_prefactor": 14.0}, {"step": "CH3C(O)CHC(CH2)O* → CH2C(O)CHC(CH2)O* + H*", "rev-vdW-DF2": [-0.4, 0.26, 10.7, 10.9, 11.1], "r²SCAN+rVV10": [-0.52, 0.2, 11.3, 11.4, 11.6], "optB88-vdW": [-0.29, 0.39, 9.3, 9.8, 10.2], "RPBE": [-0.12, 0.52, 7.9, 8.7, 9.2], "bonds_at_the_saddle": "C–H 1.44 Å", "log10_prefactor": 13.2}, {"step": "CH2C(O)CHC(CH2)O* → CH2C(O)CHC(CH)O* + H*", "rev-vdW-DF2": [0.54, 1.13, 3.2, 5.1, 6.4], "r²SCAN+rVV10": [0.63, 1.24, 2.0, 4.1, 5.5], "optB88-vdW": [0.62, 1.2, 2.4, 4.4, 5.8], "RPBE": [0.38, 0.99, 4.7, 6.3, 7.4], "bonds_at_the_saddle": "C–H 1.58 Å", "log10_prefactor": 15.0}, {"step": "CH2C(O)CHC(CH)O* → CH2C(O)CHCO* + CH*", "rev-vdW-DF2": [-0.68, 0.52, 7.8, 8.7, 9.4], "r²SCAN+rVV10": [-0.86, 0.52, 7.8, 8.7, 9.4], "optB88-vdW": [-0.59, 0.6, 7.0, 8.1, 8.8], "RPBE": [-0.45, 0.65, 6.4, 7.6, 8.4], "bonds_at_the_saddle": "C–C 1.82 Å", "log10_prefactor": 13.3}, {"step": "CH2C(O)CHCO* → CH2C(CH)O* + CO*", "rev-vdW-DF2": [-0.26, 0.82, 5.4, 6.9, 7.9], "r²SCAN+rVV10": [-0.28, 0.91, 4.4, 6.1, 7.3], "optB88-vdW": [-0.23, 0.81, 5.5, 7.0, 8.0], "RPBE": [-0.44, 0.6, 7.7, 8.8, 9.6], "bonds_at_the_saddle": "C–C 1.83 Å", "log10_prefactor": 14.1}, {"step": "CH2C(CH)O* → CH2C(C)O* + H*", "rev-vdW-DF2": [-0.1, 0.45, 10.3, 10.9, 11.4], "r²SCAN+rVV10": [-0.17, 0.56, 9.1, 10.0, 10.6], "optB88-vdW": [-0.02, 0.47, 10.1, 10.8, 11.3], "RPBE": [-0.04, 0.23, 12.6, 12.9, 13.1], "bonds_at_the_saddle": "C–H 1.55 Å", "log10_prefactor": 14.9}, {"step": "Rh(CO)2* → Rh(CO)* + CO*", "rev-vdW-DF2": [0.16, 0.29, 10.0, 10.6, 11.0], "r²SCAN+rVV10": [0.25, 0.35, 9.4, 10.1, 10.5], "optB88-vdW": [0.13, 0.24, 10.6, 11.0, 11.4], "RPBE": [0.0, 0.12, 11.8, 12.0, 12.2], "bonds_at_the_saddle": "Rh–O 3.14 Å", "log10_prefactor": 13.1}, {"step": "CH2C(C)O* → CH2CO* + C*", "rev-vdW-DF2": [-0.29, 0.55, 8.4, 9.3, 10.0], "r²SCAN+rVV10": [-0.39, 0.65, 7.3, 8.5, 9.3], "optB88-vdW": [-0.27, 0.54, 8.5, 9.4, 10.1], "RPBE": [-0.27, 0.39, 10.1, 10.8, 11.2], "bonds_at_the_saddle": "C–C 1.99 Å", "log10_prefactor": 14.2}, {"step": "CH2CO* → CHCO* + H*", "rev-vdW-DF2": [-0.17, 0.5, 9.6, 10.3, 10.8], "r²SCAN+rVV10": [-0.14, 0.56, 8.9, 9.7, 10.3], "optB88-vdW": [-0.12, 0.55, 9.0, 9.8, 10.4], "RPBE": [-0.26, 0.4, 10.6, 11.2, 11.6], "bonds_at_the_saddle": "C–H 1.54 Å", "log10_prefactor": 14.7}, {"step": "CHCO* → CO* + CH*", "rev-vdW-DF2": [-1.19, 0.24, 11.0, 11.4, 11.7], "r²SCAN+rVV10": [-1.33, 0.2, 11.4, 11.8, 12.0], "optB88-vdW": [-1.13, 0.32, 10.1, 10.7, 11.0], "RPBE": [-1.11, 0.31, 10.2, 10.8, 11.1], "bonds_at_the_saddle": "C–C 1.59 Å", "log10_prefactor": 13.5}, {"step": "Rh(CO)* → Rh* + CO*", "rev-vdW-DF2": [0.14, 0.35, 9.2, 9.9, 10.3], "r²SCAN+rVV10": [0.17, 0.31, 9.6, 10.2, 10.6], "optB88-vdW": [0.18, 0.34, 9.3, 9.9, 10.4], "RPBE": [0.25, 0.42, 8.5, 9.3, 9.8], "bonds_at_the_saddle": "Rh–C 2.54 Å", "log10_prefactor": 12.9}, {"step": "CO* → CO(g)", "times": "4", "rev-vdW-DF2": [2.1, 2.1, -5.7, -1.9, 0.7], "r²SCAN+rVV10": [2.3, 2.3, -7.8, -3.7, -0.8], "optB88-vdW": [2.0, 2.0, -4.6, -1.0, 1.5], "RPBE": [1.58, 1.58, -0.2, 2.7, 4.6], "log10_prefactor": 16.6}, {"step": "C* + H* → CH*", "rev-vdW-DF2": [-0.28, 0.74, 5.5, 6.9, 7.8], "r²SCAN+rVV10": [-0.17, 0.82, 4.7, 6.2, 7.3], "optB88-vdW": [-0.35, 0.74, 5.5, 6.9, 7.9], "RPBE": [-0.37, 0.73, 5.6, 7.0, 8.0], "bonds_at_the_saddle": "C–H 1.61 Å", "log10_prefactor": 13.4}, {"step": "2 H* → H2*, with no saddle by assumption", "times": "2", "note": "Many starts of H2* fell apart as they relaxed on the learned potential PET-MAD, so the simulation lets it split and rejoin with no saddle, beside any path that has one. DFT didn't test that.", "reaction_energy_eV": {"rev-vdW-DF2": 0.57, "r²SCAN+rVV10": 0.62, "optB88-vdW": 0.53, "RPBE": 0.53}}, {"step": "H2* → H2(g)", "times": "2", "rev-vdW-DF2": [0.47, 0.47, 9.4, 10.2, 10.7], "r²SCAN+rVV10": [0.65, 0.65, 7.4, 8.6, 9.3], "optB88-vdW": [0.39, 0.39, 10.3, 10.9, 11.3], "RPBE": [0.22, 0.22, 12.0, 12.3, 12.6], "log10_prefactor": 14.3}, {"step": "Rh* → Rh(s)", "reaction_energy_eV": {"rev-vdW-DF2": -1.55, "r²SCAN+rVV10": -1.62, "optB88-vdW": -1.47, "RPBE": -1.36}}]}, {"dose": "chd", "sum": "9/2 chd(g) + 3 CH* → 9/2 C6H6(g) + 3 CH4(g)", "steps": [{"step": "chd(g) → chd*", "times": "9/2", "rev-vdW-DF2": [-2.4, 0.0, 5.0, 4.9, 4.9], "r²SCAN+rVV10": [-2.81, 0.0, 5.0, 4.9, 4.9], "optB88-vdW": [-2.3, 0.0, 5.0, 4.9, 4.9], "RPBE": [-0.7, 0.0, 5.0, 4.9, 4.9]}, {"step": "chd* → cyclo[CH2CHCHCHCHCH]* + H*", "times": "9/2", "rev-vdW-DF2": [-0.62, 0.29, 10.2, 10.7, 11.1], "r²SCAN+rVV10": [-0.73, 0.28, 10.3, 10.8, 11.1], "optB88-vdW": [-0.52, 0.32, 9.9, 10.4, 10.8], "RPBE": [-0.45, 0.31, 10.0, 10.5, 10.9], "bonds_at_the_saddle": "C–H 1.14 Å", "log10_prefactor": 13.3}, {"step": "cyclo[CH2CHCHCHCHCH]* → C6H6* + H*", "times": "9/2", "rev-vdW-DF2": [-0.6, 0.34, 10.4, 10.8, 11.2], "r²SCAN+rVV10": [-0.66, 0.33, 10.4, 10.9, 11.2], "optB88-vdW": [-0.53, 0.43, 9.5, 10.1, 10.5], "RPBE": [-0.47, 0.44, 9.3, 10.0, 10.4], "bonds_at_the_saddle": "C–H 1.51 Å", "log10_prefactor": 13.8}, {"step": "C6H6* → C6H6(g)", "times": "9/2", "rev-vdW-DF2": [2.39, 2.39, -7.8, -3.4, -0.4], "r²SCAN+rVV10": [2.81, 2.81, -12.3, -7.1, -3.5], "optB88-vdW": [2.21, 2.21, -5.9, -1.8, 1.0], "RPBE": [0.61, 0.61, 11.1, 12.2, 13.0], "log10_prefactor": 17.6}, {"step": "CH* + H* → CH2*", "times": "3", "rev-vdW-DF2": [0.59, 0.64, 6.3, 7.5, 8.4], "r²SCAN+rVV10": [0.65, 0.69, 5.7, 7.1, 8.0], "optB88-vdW": [0.56, 0.64, 6.3, 7.6, 8.4], "RPBE": [0.55, 0.62, 6.6, 7.8, 8.6], "bonds_at_the_saddle": "C–H 1.44 Å", "log10_prefactor": 13.2}, {"step": "CH2* + H* → CH3*", "times": "3", "rev-vdW-DF2": [0.18, 0.59, 6.7, 7.9, 8.7], "r²SCAN+rVV10": [0.23, 0.64, 6.1, 7.4, 8.3], "optB88-vdW": [0.12, 0.58, 6.8, 7.9, 8.8], "RPBE": [0.14, 0.58, 6.8, 7.9, 8.8], "bonds_at_the_saddle": "C–H 1.58 Å", "log10_prefactor": 13.1}, {"step": "CH3* + H* → CH4*", "times": "3", "rev-vdW-DF2": [0.05, 0.67, 6.7, 8.0, 9.0], "r²SCAN+rVV10": [0.22, 0.79, 5.3, 6.9, 8.1], "optB88-vdW": [-0.15, 0.57, 7.7, 8.9, 9.8], "RPBE": [-0.47, 0.44, 9.0, 10.0, 10.7], "bonds_at_the_saddle": "C–H 1.55 Å", "log10_prefactor": 13.9}, {"step": "CH4* → CH4(g)", "times": "3", "rev-vdW-DF2": [0.14, 0.14, 11.2, 11.3, 11.3], "r²SCAN+rVV10": [0.21, 0.21, 10.6, 10.8, 10.9], "optB88-vdW": [0.19, 0.19, 10.8, 10.9, 11.0], "RPBE": [-0.11, 0.0, 13.0, 13.1, 13.1], "log10_prefactor": 12.6}]}]}, "competing_reactions": {"fastest_steps_of_each_reactant_and_ligand": {"Rh(acac)(CO)2*": [{"step": "Rh(acac)(CO)2* → Rh(acac)(CO)* + CO*", "rev-vdW-DF2": [-0.12, 0.24, 10.6, 11.0, 11.3], "r²SCAN+rVV10": [-0.1, 0.23, 10.6, 11.1, 11.4], "optB88-vdW": [-0.08, 0.25, 10.5, 10.9, 11.3], "RPBE": [-0.17, 0.24, 10.6, 11.0, 11.3], "bonds_at_the_saddle": "Rh–C 2.66 Å", "log10_prefactor": 13.1}, {"step": "Rh(acac)(CO)2* → Rh(CH3C(O)CHC(CH2)O)(CO)2* + H*", "values": "as above"}, {"step": "Rh(acac)(CO)2* → Rh(CO)2* + acac*", "note": "Its top is the highest of several saddles.", "rev-vdW-DF2": [0.21, 0.96, 3.4, 5.1, 6.4], "r²SCAN+rVV10": [0.13, 0.95, 3.4, 5.2, 6.4], "optB88-vdW": [0.35, 0.98, 3.1, 4.9, 6.2], "RPBE": [0.41, 0.9, 4.0, 5.6, 6.8], "bonds_at_the_saddle": "Rh–O 2.63 Å", "log10_prefactor": 13.6}, {"step": "Rh(acac)(CO)2* → Rh(acac)(CO)2(g)", "rev-vdW-DF2": [3.27, 3.27, -15.3, -9.2, -5.0], "r²SCAN+rVV10": [3.95, 3.95, -22.5, -15.2, -10.1], "optB88-vdW": [3.27, 3.27, -15.3, -9.3, -5.0], "RPBE": [0.67, 0.67, 12.4, 13.1, 13.1], "log10_prefactor": 19.5}], "chd*": [{"step": "chd* → cyclo[CH2CHCHCHCHCH]* + H*", "values": "as above"}, {"step": "chd* → chd(g)", "rev-vdW-DF2": [2.4, 2.4, -7.2, -2.7, 0.4], "r²SCAN+rVV10": [2.81, 2.81, -11.5, -6.3, -2.7], "optB88-vdW": [2.3, 2.3, -6.1, -1.9, 1.1], "RPBE": [0.7, 0.7, 11.0, 12.2, 13.1], "log10_prefactor": 18.4}], "acac*": [{"step": "acac* → CH3C(O)CHC(CH2)O* + H*", "rev-vdW-DF2": [-0.29, 0.39, 10.5, 11.1, 11.4], "r²SCAN+rVV10": [-0.41, 0.32, 11.2, 11.6, 11.9], "optB88-vdW": [-0.25, 0.46, 9.8, 10.4, 10.9], "RPBE": [-0.26, 0.43, 10.1, 10.7, 11.2], "bonds_at_the_saddle": "C–H 1.42 Å", "log10_prefactor": 14.5}], "CO*": [{"step": "CO* → CO(g)", "values": "as above"}, {"step": "CO* → C* + O*", "rev-vdW-DF2": [0.96, 2.8, -16.9, -11.8, -8.2], "r²SCAN+rVV10": [0.79, 2.83, -17.2, -12.1, -8.4], "optB88-vdW": [1.0, 2.84, -17.4, -12.2, -8.5], "RPBE": [1.24, 3.04, -19.5, -13.9, -10.0], "bonds_at_the_saddle": "C–O 1.86 Å", "log10_prefactor": 12.8}]}, "the_precursor_alone": {"about": "One dose and purge of the precursor on the clean face at 400 °C, in rev-vdW-DF2's simulation.", "gases_given_off_less_taken_up_per_nm2": {"CO(g)": 180, "H2(g)": 93, "C2H2(g)": 57, "Rh(acac)(CO)2(g)": -51, "CH2CO(g)": 30}, "left_on_each_nm2": {"C2*": 4.8, "C*": 1.1, "CHC*": 0.07}, "one_of_its_routes": "Rh(acac)(CO)2(g) → Rh(s) + CH2CO(g) + C2H2(g) + 3 CO(g) + 3/2 H2(g)", "steps": [{"step": "Rh(acac)(CO)2(g) → Rh(acac)(CO)2*", "values": "as above"}, {"step": "Rh(acac)(CO)2* → Rh(CH3C(O)CHC(CH2)O)(CO)2* + H*", "values": "as above"}, {"step": "Rh(CH3C(O)CHC(CH2)O)(CO)2* → Rh(CO)2* + CH3C(O)CHC(CH2)O*", "values": "as above"}, {"step": "CH3C(O)CHC(CH2)O* → CH2C(O)CHC(CH2)O* + H*", "values": "as above"}, {"step": "CH2C(O)CHC(CH2)O* → CH2C(O)CHC(CH)O* + H*", "values": "as above"}, {"step": "CH2C(O)CHC(CH)O* → CH2C(O)CHCO* + CH*", "values": "as above"}, {"step": "CH2C(O)CHCO* → CH2C(CH)O* + CO*", "values": "as above"}, {"step": "CH2C(CH)O* → CH2C(C)O* + H*", "values": "as above"}, {"step": "Rh(CO)2* → Rh(CO)* + CO*", "values": "as above"}, {"step": "CH2C(C)O* → CH2CO* + C*", "values": "as above"}, {"step": "CH2CO* → CH2CO(g)", "rev-vdW-DF2": [1.78, 1.78, -0.5, 2.7, 4.9], "r²SCAN+rVV10": [2.08, 2.08, -3.7, 0.0, 2.6], "optB88-vdW": [1.71, 1.71, 0.2, 3.3, 5.4], "RPBE": [0.81, 0.81, 9.8, 11.2, 12.1], "log10_prefactor": 18.3}, {"step": "Rh(CO)* → Rh* + CO*", "values": "as above"}, {"step": "CO* → CO(g)", "times": "3", "values": "as above"}, {"step": "C* + H* → CH*", "values": "as above"}, {"step": "2 CH* → C2H2*", "rev-vdW-DF2": [0.46, 1.14, 0.6, 2.8, 4.3], "r²SCAN+rVV10": [0.57, 1.21, -0.1, 2.1, 3.7], "optB88-vdW": [0.4, 1.13, 0.7, 2.9, 4.4], "RPBE": [0.4, 1.13, 0.8, 2.9, 4.4], "bonds_at_the_saddle": "C–C 2.31 Å", "log10_prefactor": 12.8}, {"step": "C2H2* → C2H2(g)", "rev-vdW-DF2": [2.86, 2.86, -13.0, -7.8, -4.2], "r²SCAN+rVV10": [3.15, 3.15, -16.1, -10.4, -6.4], "optB88-vdW": [2.71, 2.71, -11.5, -6.6, -3.1], "RPBE": [2.1, 2.1, -5.0, -1.2, 1.5], "log10_prefactor": 17.3}, {"step": "2 H* → H2*", "times": "3/2", "rev-vdW-DF2": [0.57, 0.59, 7.6, 8.9, 9.8], "r²SCAN+rVV10": [0.62, 0.63, 7.1, 8.5, 9.4], "optB88-vdW": [0.53, 0.57, 8.1, 9.3, 10.1], "RPBE": [0.53, 0.55, 8.1, 9.3, 10.1], "bonds_at_the_saddle": "H–H 1.17 Å", "log10_prefactor": 14.1}, {"step": "H2* → H2(g)", "times": "3/2", "values": "as above"}, {"step": "Rh* → Rh(s)", "values": "as above"}]}, "by_thermodynamics": {"about": "Each reactant's most favourable overall reaction by itself or with the film, whatever its rate, among the calculated solids and this network's gases, by rev-vdW-DF2's free energy at 300 °C.", "Rh(acac)(CO)2": {"reaction": "Rh(acac)(CO)2(g) → Rh(s) + 13/4 C(s) + 2 CO2(g) + 7/4 CH4(g)", "electronic energy, and free energy at 200, 300 and 400 °C with each gas at 1 bar, in eV": {"rev-vdW-DF2": [-2.56, -4.16, -4.47, -4.76], "r²SCAN+rVV10": [-2.56, -4.16, -4.46, -4.75], "optB88-vdW": [-2.48, -4.07, -4.38, -4.67], "RPBE": [-2.2, -3.8, -4.1, -4.4]}, "agreement": "The functionals agree on the sign at 300 °C, where they differ by up to 0.37 eV, or 9% of its mean size."}, "chd": {"reaction": "chd(g) → 4 C(s) + 2 CH4(g)", "electronic energy, and free energy at 200, 300 and 400 °C with each gas at 1 bar, in eV": {"rev-vdW-DF2": [-2.61, -3.19, -3.29, -3.38], "r²SCAN+rVV10": [-2.76, -3.33, -3.44, -3.53], "optB88-vdW": [-2.65, -3.22, -3.32, -3.42], "RPBE": [-2.14, -2.71, -2.81, -2.91]}, "agreement": "The functionals agree on the sign at 300 °C, where they differ by up to 0.63 eV, or 20% of its mean size."}}, "decomposition_in_the_gas": {"method": "Single points in Gaussian bases in our DFT code, on PBE0-D3(BJ) structures, for the single steps that a search with the learned potential OrbMol-v2 found likeliest. Saddles have transition-state theory's rates, and bonds that break without one a ceiling, from rejoining at every collision. The rates are for 10 Pa of the vapour in 100 Pa of N2, and are forward ones alone, so less is lost where the products rejoin. Surfaces, chains and routes of several steps aren't counted, and can be far faster. Against 5 measured rates of silanes' and aluminium alkyls' eliminations at high pressure, the rates were off by a mean factor of 18.1 in ωB97M-V, 19.8 in PBE0-D3(BJ) and 86.0 in r²SCAN-D4. As free-energy barriers, in ωB97M-V, 8 differences between them of over 0.2 eV (0.68 on average) were 29% off, and 100% had the right sign. So ωB97M-V missed our pass mark (tenfold, with differences under 50% off and 85% right in sign). No transition metal's rate was checked, nor the slowing at low pressure. These rates aren't in the simulation.", "Rh(acac)(CO)2": {"no_result": "It isn't given here."}, "chd": {"fastest_at_400_°C": "chd → cyclo[CH2CHCHCHCHCH] + H", "doubts": ["A molecule with a ring or a multiple bond often falls apart fastest by a shift of hydrogen, a retro-ene step or its ring's opening, which the total lacks."], "log10 of a ceiling on the calculated channels' forward rate per second at 200, 300 and 400 °C": {"ωB97M-V": [-17.9, -11.9, -7.6], "PBE0-D3(BJ)": [-15.8, -10.2, -6.2], "r²SCAN-D4": [-14.8, -9.3, -5.4], "ωB97M(2)": [-18.4, -12.3, -7.9], "CCSD(T)": [-18.5, -12.3, -8.0]}}}}, "simulated_growth": {"about": "Simulated every 25 °C. Growth is the metal's atoms a nm² in the last cycle, and counts from 0.15. It's unlimited, as in chemical vapour deposition, if it's over 30 or if a dose of the precursor by itself still deposits over a quarter as much after 200 to 1,900 s of it, on the shared steps, which lack any traps or routes that this cycle's add. That deposit may then still be changing, by tenfold or more. What one reactant deposits otherwise is named at about that share, and etching is a net loss of the metal. Such rates assume an endless supply of gas. Self-limited growth needn't be saturated, since the cycle may clear the residues that stop a reactant by itself. A window is where growth is self-limited, the metal's share of the deposit is within 9 at.% of the film's, the precursor doesn't go on depositing with its residues, and no foreign solid is named. One is named only if it's favoured at the end of every dose (in unlimited growth, of the precursor's), among the elements and the incomplete set of compounds, nearly all binary, that were calculated. The face also has to hold over one atom a nm² of each of its foreign elements, even if only in whole ligands, so a solid may be favoured within a window too. Of several, the one that gains most for each of its atoms is named, though another may be more stable. All four functionals put every checked deposition from a halide, a carbonyl or RuO4 too far uphill, by about half of its enthalpy's mean size, so a lack of growth, or etching, may be false even where they agree.", "doubt": "The precursor's carbon has no sink in the model's main runs, so any that stays shuts the face, and limits the growth by assumption. A lack of deposition by the precursor alone, or a window's upper end, is therefore no sign that it's stable. In the other limit, if its carbon can also become graphite with no barrier, which may be too easy, the precursor alone first goes on depositing at 150 °C in rev-vdW-DF2. Only bare C atoms and chains become graphite, so any other fragments can jam the face, and delay that by over 100 K. ", "rev-vdW-DF2": {"outcomes": {"50 to 100 °C": "no growth of Rh, with solid C favoured", "125 to 175 °C": "self-limited growth, with solid C favoured", "200 to 600 °C": "no growth of Rh, with solid C favoured", "625 to 650 °C": "unlimited growth, with solid C favoured"}, "°C": [100, 150, 200, 250, 300, 350, 400], "Rh in a cycle": [0.044, 0.35, 0, 0, 0, 0, 0], "Rh from the precursor alone, with no sink for its carbon": [0.0079, 0, 0.009, 0.26, 1.7, 11, 47], "Rh from the precursor alone, if its residues can form solids, and its carbon graphite, with no barrier": [0.013, 1.1, 26, 460, 4900, 30000, 100000], "C left in broken ligands by its first dose": [5.2, 6.8, 14, 12, 11, 11, 11], "at_100_°C_where_the_cycles_give_no_growth": {"left_on_each_nm2": {"CO*": 10, "CH3C*": 0.45, "H*": 0.14, "CHCCHCHC*": 0.14}, "most_limiting_step": "CO* → CO(g), in the dose and purge of chd. Its barrier on the bare face is 2.10 eV. Made ten times faster both ways, it raises the growth a few cycles later from 0.044 to 0.22, the most of 24 tried that pile up no residue. Over the last 20 of 200 more cycles the mean growth is 0.18 with that haste, and 0.043 without."}}, "r²SCAN+rVV10": {"outcomes": {"50 to 125 °C": "no growth of Rh, with solid C favoured", "150 to 175 °C": "self-limited growth, with solid C favoured", "200 °C": "self-limited growth", "225 °C": "self-limited growth, with solid C favoured", "250 to 625 °C": "no growth of Rh, with solid C favoured", "650 °C": "unlimited growth, with solid C favoured"}, "°C": [100, 150, 200, 250, 300, 350, 400], "Rh in a cycle": [0, 0.15, 0.21, 0, 0, 0.018, 0.0097], "Rh from the precursor alone, with no sink for its carbon": [0, 0.029, 0, 0.042, 0.4, 2.4, 14], "Rh from the precursor alone, if its residues can form solids, and its carbon graphite, with no barrier": [0.0082, 0.077, 3.3, 69, 860, 7000, 40000], "C left in broken ligands by its first dose": [8.6, 6.2, 9.4, 14, 12, 12, 12], "at_125_°C_where_the_cycles_give_no_growth": {"left_on_each_nm2": {"CO*": 11, "H*": 4.0, "CH3C*": 0.14, "CH*": 0.079}, "most_limiting_step": "CO* → CO(g), in the dose and purge of chd. Its barrier on the bare face is 2.30 eV. Made ten times faster both ways, it raises the growth a few cycles later from 0.033 to 0.17, the most of 26 tried that pile up no residue. Over the last 20 of 200 more cycles the mean growth is 0.14 with that haste, and 0.032 without."}}, "optB88-vdW": {"outcomes": {"50 to 100 °C": "no growth of Rh, with solid C favoured", "125 to 200 °C": "self-limited growth, with solid C favoured", "225 to 250 °C": "unlimited growth, with solid C favoured", "275 to 550 °C": "no growth of Rh, with solid C favoured", "575 to 650 °C": "unlimited growth, with solid C favoured"}, "°C": [100, 150, 200, 250, 300, 350, 400], "Rh in a cycle": [0.086, 0.78, 1.0, 0.91, 0, 0, 0], "Rh from the precursor alone, with no sink for its carbon": [0.021, 0, 0.16, 2.5, 22, 140, 510], "Rh from the precursor alone, if its residues can form solids, and its carbon graphite, with no barrier": [0.02, 2.9, 15, 160, 2500, 26000, 120000], "where_the_layer_swings_from_cycle_to_cycle_so_that_the_last_ones'_mean_is_given": "500 to 525 °C", "C left in broken ligands by its first dose": [9.2, 9.7, 15, 12, 11, 10, 10], "at_100_°C_where_the_cycles_give_no_growth": {"left_on_each_nm2": {"CO*": 6.9, "CH3C*": 2.4, "CHCCHCHC*": 0.27, "CH*": 0.14}, "most_limiting_step": "CO* → CO(g), in the dose and purge of Rh(acac)(CO)2. Its barrier on the bare face is 2.00 eV. Made ten times faster both ways, it raises the growth a few cycles later from 0.086 to 0.31, the most of 22 tried that pile up no residue. Over the last 20 of 200 more cycles the mean growth is 0.15 with that haste, and 0.081 without."}}, "RPBE": {"outcomes": {"50 to 650 °C": "no growth of Rh, with solid C favoured"}, "°C": [100, 150, 200, 250, 300, 350, 400], "Rh in a cycle": [0, 0.0057, 0.011, 0.017, 0.013, 0, 0.0051], "Rh from the precursor alone, with no sink for its carbon": [0.0064, 0, 0, 0, 0, 0, 0], "Rh from the precursor alone, if its residues can form solids, and its carbon graphite, with no barrier": [0.021, 0.55, 3.9, 23, 150, 210, 120], "still_changing_in_the_last_cycle": "225 to 325 °C", "C left in broken ligands by its first dose": [1.8, 1.8, 2.5, 3.0, 2.8, 2.6, 2.5], "at_400_°C_where_the_cycles_give_no_growth": {"left_on_each_nm2": {"C*": 4.0}, "most_limiting_step": "C2H2* → C2H2(g), in the dose and purge of chd. Its barrier on the bare face is 2.10 eV. Made ten times faster both ways, it raises the growth a few cycles later from 0.0051 to 0.02, the most of 20 tried that pile up no residue. Over the last 20 of 200 more cycles the mean growth is 0.028 with that haste, and 0.0051 without."}}, "rev-vdW-DF2, if every adsorbate crowds every other": {"50 to 125 °C": "no growth of Rh, with solid C favoured", "150 to 200 °C": "self-limited growth, with solid C favoured", "225 to 600 °C": "no growth of Rh, with solid C favoured", "625 to 650 °C": "unlimited growth, with solid C favoured"}}, "one_simulated_cycle": {"about": "Cycle 100 of rev-vdW-DF2's simulation at 150 °C, on each nm². Only the largest amounts are given.", "doses": [{"dose": "Rh(acac)(CO)2", "gases_given_off_less_taken_up": {"CO(g)": 1.1, "H2(g)": 0.73, "Rh(acac)(CO)2(g)": -0.35, "CH2CO(g)": 0.0068}, "left_after_its_purge": {"CCHCHCCHC*": 1.7, "CO*": 1.4, "CHCCHCHC*": 0.67, "CCHCHC*": 0.58, "CH*": 0.2}}, {"dose": "chd", "gases_given_off_less_taken_up": {"chd(g)": -14000000, "C6H6(g)": 14000000, "H2(g)": 14000000, "cyclo[CH2CH2CH2CH2CHCH](g)": 16, "CH4(g)": 0.81, "CO(g)": 0.34}, "left_after_its_purge": {"CCHCHCCHC*": 1.7, "CCHCHC*": 1.3, "CO*": 1.0, "CH*": 0.069}}]}, "simulated_window_up_to_400_°C": {"rev-vdW-DF2": "none", "r²SCAN+rVV10": "200 °C", "optB88-vdW": "none", "RPBE": "none", "agreement": "The functionals disagree on whether there is one.", "rev-vdW-DF2, if every adsorbate crowds every other": "none", "what the precursor's own deposition leaves of each window if its carbon can also become graphite with no barrier": {"r²SCAN+rVV10": "none"}, "self-limited growth, without the window's other conditions": {"rev-vdW-DF2": "125 to 175 °C", "r²SCAN+rVV10": "150 to 225 °C", "optB88-vdW": "125 to 200 °C", "RPBE": "none"}}}